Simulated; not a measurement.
{"formula": "V6O13", "space_group": "Cm", "property": "a calculation that gave no result", "of": {"calculation": "magnetocrystalline anisotropy", "settings": {"functional": "r2SCAN", "self-consistent": false}}, "method": {"name": "magnetocrystalline anisotropy, for the crystal as relaxed in r²SCAN+U (U = 1 eV on V)", "program": "dft"}, "notes": ["The remaining notes are on the crystal's structure and ground state.", "r²SCAN+U can choose the wrong magnetic order, or give one to a crystal that really has none.", "A U can give moments to a compound with one d electron that really has none, as it does the metal SrVO₃, and VO₂, whose ions really pair."], "caution": "The crystal's structure or ground state is in some doubt; see the notes after the results.", "structure": {"cell": {"a": 11.941, "b": 3.664, "c": 10.135, "beta": 100.85}, "sites": [["V", "2a", 0, 0, 0], ["V", "2a", 0.0543, 0, 0.3633], ["V", "2a", 0.1259, 0, 0.7256], ["V", "2a", 0.7005, 0, 0.9971], ["V", "2a", 0.7586, 0, 0.3594], ["V", "2a", 0.8266, 0, 0.7231], ["O", "2a", 0.027, 0, 0.1654], ["O", "2a", 0.0899, 0, 0.5598], ["O", "2a", 0.161, 0, 0.9519], ["O", "2a", 0.2324, 0, 0.361], ["O", "2a", 0.2936, 0, 0.747], ["O", "2a", 0.5326, 0, 0.9764], ["O", "2a", 0.5918, 0, 0.3624], ["O", "2a", 0.6654, 0, 0.7705], ["O", "2a", 0.7346, 0, 0.1625], ["O", "2a", 0.7993, 0, 0.5585], ["O", "2a", 0.853, 0, 0.9552], ["O", "2a", 0.9137, 0, 0.3613], ["O", "2a", 0.9739, 0, 0.7686]], "relaxed_in": "r²SCAN+U (U = 1 eV on V)", "starting_structure": "a measured one from the Crystallography Open Database"}, "ground_state": {"method": "r²SCAN+U", "program": "dft", "energy_above_hull_meV_per_atom": 0, "magnetic_order": "ferromagnetic", "kind_of_order_is_decided_in_this_method": false}, "notes_on_the_results": {"notes": ["The anisotropy is not settled, since the spins' response to spin–orbit coupling could not be solved.", "The remaining notes are on the crystal's structure and ground state.", "The crystal's relaxation began in space group Pc with 38 atoms in the primitive cell, and ended within 0.03 Å of the higher symmetry of space group Cm.", "The magnetic order is undecided, since the lowest states are too close to rank with confidence.", "The crystal comes out as a metal with its U, which suits insulators: a U favours moments, and an order of charges or orbitals that would open a gap can be missed."]}, "run_times": {"this_calculation": ["r²SCAN single point with force-theorem magnetic anisotropy, stopped by an error (38 atoms, 108 k-points, spin-polarised): 7.0 min on 16 vCPUs (AMD EPYC)."]}}